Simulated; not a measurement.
{"formula": "Co2Se3", "space_group": "R-3c", "property": "orbital make-up of the electronic states", "method": {"name": "r²SCAN, with Löwdin's projections of the states", "program": "our DFT code", "known_error": "In our tests on 61 crystals, our DFT code and VASP agreed within 0.05 eV on a centre and 1 point on a share nine times in ten, but another choice of orbitals often changes a share by 10 to 60% of itself, and typically moves a centre by 0.1 eV, or by 0.3 for an early metal's d and 0.7 for a metal's p."}, "notes": ["Our DFT code projects the states on free atoms' orbitals, made orthogonal by Löwdin's method, and our own script averages over energy, so counts and shares are approximate.", "A shell's centre is the mean energy of the middle 80% of its filled states, over all its element's atoms, and its marks are the means around their 10% and 90% points. Its count includes its share of the bonds, so a formally empty shell has one too.", "Energies are from the Fermi level, and states are counted down to −12 eV, or −17 for Se 4p. A shell may have gaps between its marks, so its centre is a mean and needn't be a level. Weight in a distant band can pull a mark far out, and the centre too.", "Densities of states are of both spins, and are converged to about 5%, except beside narrow peaks and in dips. Those at the Fermi level are averaged over about 0.1 eV, so beside a steep edge they take in its tail.", "The rest of the states lies in shells that aren't named, such as most elements' outer s, or in no orbital, as between the atoms. Most metals' empty p shells aren't projected on, so their neighbours' counts and shares take in part of that weight.", "These states are calculated without spin–orbit coupling, which would split Se 4p."], "values": {"filled_shells": {"Co 3d": {"electrons_per_atom": 7.8, "centre_eV": -2.11, "lower_mark_eV": -4.4, "upper_mark_eV": -1.0}, "Se 4p": {"electrons_per_atom": 4.4, "centre_eV": -4.13, "lower_mark_eV": -6.6, "upper_mark_eV": -1.3}}, "states_at_the_fermi_level_per_eV_per_atom": 0.21, "mean_states_per_eV_per_atom_in_ranges_from_the_fermi_level": {"−1.5 to 0 eV": 0.84, "−0.3 to 0 eV": 0.15, "0 to 0.3 eV": 0.54, "0 to 1.5 eV": 0.6}, "shares_at_the_fermi_level_percent": {"Co 3d": 64, "Se 4p": 29, "the rest": 8}, "states_at_the_fermi_level_per_eV_per_atom_of_its_element": {"Co 3d": 0.33, "Se 4p": 0.099}}, "structure": {"cell": {"a": 6.004, "c": 15.882}, "sites": [["Co", "12c", 0, 0, 0.151], ["Se", "18e", 0.3041, 0, 0.25]], "relaxed_in": "r²SCAN", "starting_structure": "a calculated one, made by putting other elements into a structure from the Materials Project or the Crystallography Open Database and relaxing it with the learned potential PET-OMat"}, "ground_state": {"method": "r²SCAN", "program": "our DFT code", "energy_above_hull_meV_per_atom": 44, "magnetic_order": "none"}, "notes_on_the_results": {"notes": ["Within 1.5 eV of the Fermi level the density of states, per eV and atom and averaged over about 0.1 eV, is highest (2.08) at −1.35 eV. It stays above half of that from −2.08 to −0.98 eV, which reaches beyond those 1.5 eV. Within 1.5 eV of the Fermi level it is lowest (0.14) at −0.15 eV.", "The remaining notes are on the crystal's structure and ground state.", "Another structure of this formula, one from OQMD in space group P-31c, lies 29 meV per atom below the crystal."]}, "run_times": {"this_property": ["Our DFT code, r²SCAN single point with density of states (10 atoms, 7×7×7 k-mesh, 13×13×13 k-mesh for the density of states): 29 s on 16 vCPUs (Intel Xeon)."]}}